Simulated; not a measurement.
{"formula": "Cs6ZnS4", "space_group": "P6_3mc", "property": "orbital make-up of the electronic states", "method": {"name": "r²SCAN+rVV10, with Löwdin's projections of the states", "program": "our DFT code", "known_error": "In our tests on 61 crystals, our DFT code and VASP agreed within 0.05 eV on a centre and 1 point on a share nine times in ten, but another choice of orbitals often changes a share by 10 to 60% of itself, and typically moves a centre by 0.1 eV, or by 0.3 for an early metal's d and 0.7 for a metal's p."}, "notes": ["Our DFT code projects the states on free atoms' orbitals, made orthogonal by Löwdin's method, and our own script averages over energy, so counts and shares are approximate.", "A shell's centre is the mean energy of the middle 80% of its filled states, over all its element's atoms, and its marks are the means around their 10% and 90% points. Its count includes its share of the bonds, so a formally empty shell has one too.", "In our tests against measurement (in arXiv:1505.05245 and arXiv:2007.11150), r²SCAN put the d states of Zn and Cd 1.6 to 3.2 eV too high.", "Energies are from the valence-band top, and states are counted down to −17 eV. A shell may have gaps between its marks, so its centre is a mean and needn't be a level. Weight in a distant band can pull a mark far out, and the centre too.", "The shares of the highest filled and the lowest empty state are means over any states that are degenerate with them. Those within 0.3 eV can differ, since a flatter band nearby can outweigh that state.", "The empty d shell of Cs isn't projected on, so the other atoms' shares take in part of that weight.", "These states are calculated without spin–orbit coupling, which would split Cs 5p.", "The remaining notes are on the crystal's structure and ground state.", "The gap in r²SCAN+rVV10 is typically 20 to 30% too narrow, by our tests."], "caution": "Some of these results are doubtful; see the notes after them.", "structure": {"cell": {"a": 10.455, "c": 8.342}, "sites": [["Cs", "6c", 0.1446, 0.8554, 0], ["Cs", "6c", 0.4682, 0.5318, 0.3158], ["Zn", "2b", "1/3", "2/3", 0.708], ["S", "2b", "1/3", "2/3", -0.0015], ["S", "6c", 0.2055, 0.7945, 0.6184]], "relaxed_in": "r²SCAN+rVV10", "starting_structure": "a guess, made by putting other elements into another crystal's structure, and relaxing or resizing it with learned potentials"}, "values": {"filled_shells": {"Cs 5p": {"electrons_per_atom": 5.9, "centre_eV": -8.41, "lower_mark_eV": -9.0, "upper_mark_eV": -7.9}, "Zn 3d": {"electrons_per_atom": 10.0, "centre_eV": -5.36, "lower_mark_eV": -5.4, "upper_mark_eV": -5.3}, "S 3p": {"electrons_per_atom": 5.4, "centre_eV": -0.73, "lower_mark_eV": -2.4, "upper_mark_eV": -0.2}}, "shares_within_0.3_eV_of_the_valence_band_top_percent": {"S 3p": 91, "Zn 3d": 2, "the rest": 7}, "shares_within_0.3_eV_of_the_conduction_band_bottom_percent": {"S 3p": 6, "the rest": 94}, "shares_of_the_highest_filled_state_percent": {"S 3p": 95, "the rest": 5}, "shares_of_the_lowest_empty_state_percent": {"S 3p": 1, "the rest": 99}}, "ground_state": {"method": "r²SCAN+rVV10", "program": "our DFT code", "energy_above_hull_meV_per_atom": 3, "magnetic_order": "none"}, "notes_on_the_results": {"notes": ["The highest energy at which Cs 5p holds most of the states is −7.75 eV, and the next band begins 2.35 eV above that.", "The rest of the states lies in shells that aren't named, such as most elements' outer s, or in no orbital, as between the atoms. At the conduction-band bottom it is so large that the named shells are a poor description. Most metals' empty p shells aren't projected on, so their neighbours' counts and shares take in part of that weight."]}, "run_times": {"this_property": ["Our DFT code, r²SCAN+rVV10 single point with density of states (22 atoms, 3×3×3 k-mesh, 252-point k-mesh for the density of states): 91 s on 16 vCPUs (Intel Xeon)."]}}